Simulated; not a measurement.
{"formula": "YBiV2O8", "space_group": "I-4m2", "property": "electronic permittivity and Born charges", "method": {"name": "HSE06 perturbation theory, with the ions held, on the structure from r²SCAN", "program": "dft", "known_error": "In our tests of HSE06 on 19 crystals without moments, the electronic permittivity was typically 2% from the measured one, and at worst 35% too low."}, "notes": ["The indices and the reflectance, at normal incidence, hold well below the gap and above the vibrations, and the polarisability is by Clausius and Mossotti's relation. A single permittivity is a mean over directions, and the single index and the reflectance follow from the mean electronic permittivity. The principal indices are listed lowest first, and the birefringence is their spread.", "Tensors have x along a and y in the plane of a and b, and a Born tensor is that of the atom at its site's listed position, with a row for each direction of the field. An element's sites are numbered in the structure's order.", "The structure's stability wasn't tested in HSE06.", "The values leave out spin–orbit coupling."], "structure": {"cell": {"a": 7.219, "c": 6.362}, "sites": [["Y", "2a", 0, 0, 0], ["Bi", "2c", 0, 0.5, 0.25], ["V", "2b", 0, 0, 0.5], ["V", "2d", 0, 0.5, 0.75], ["O", "8i", 0.1795, 0, 0.6749], ["O", "8i", 0.3148, 0, 0.0816]], "relaxed_in": "r²SCAN", "starting_structure": "a calculated one from the Materials Project"}, "values": {"electronic_permittivity": 4.41, "refractive_index": 2.1, "principal_refractive_indices": [2.017, 2.017, 2.257], "birefringence": 0.24, "reflectance_below_the_gap": 0.126, "electronic_polarisability_Å3_per_formula_unit": 21.1, "electronic_permittivity_tensor": [[4.07, 0, 0], [0, 4.07, 0], [0, 0, 5.1]], "born_charges_e": [{"site": "Y", "mean": 4.41, "tensor": [[4.22, 0, 0], [0, 4.22, 0], [0, 0, 4.78]]}, {"site": "Bi", "mean": 5.71, "tensor": [[5.35, 0, 0], [0, 5.35, 0], [0, 0, 6.43]]}, {"site": "V1", "mean": 4.47, "tensor": [[3.94, 0, 0], [0, 3.94, 0], [0, 0, 5.54]]}, {"site": "V2", "mean": 3.79, "tensor": [[3.18, 0, 0], [0, 3.18, 0], [0, 0, 5.03]]}, {"site": "O1", "mean": -2.37, "tensor": [[-3.88, 0, -1.61], [0, -0.72, 0], [-1.51, 0, -2.52]]}, {"site": "O2", "mean": -2.22, "tensor": [[-2.98, 0, -0.81], [0, -0.76, 0], [-1.44, 0, -2.92]]}]}, "ground_state": {"method": "r²SCAN", "program": "dft", "energy_above_hull_meV_per_atom": 5, "magnetic_order": "none"}, "notes_on_the_results": {"notes": ["The remaining notes are on the crystal's structure and ground state.", "Without spin–orbit coupling, a wide gap in r²SCAN of an oxide of Bi is typically within about 10% of the measured edge of absorption."]}, "run_times": {"this_property": ["HSE06 single point (12 atoms, 3×3×3 k-mesh): 12 s on 16 vCPUs (AMD EPYC).", "HSE06 DFPT permittivity and Born charges with their ground state (12 atoms, 3×3×3 k-mesh, further k-points of its own for the field's response): 40 s on 16 vCPUs (AMD EPYC).", "Together these used 14 vCPU-minutes."]}}